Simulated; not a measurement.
{"formula": "PtGeAs", "space_group": "P2_1/c", "property": "relaxed structure and formation energy", "method": {"name": "r²SCAN", "program": "dft", "known_error": "On compounds other than oxides and halides in our tests, it missed measured formation enthalpies by 0.06 eV per atom and volumes by 1.6% on average. Its competing phases and elements may have used any of our builds. Put on one zero, their energies agreed within 0.13 meV per atom in nine of ten, but about one magnetic run in fifty ended in another state."}, "notes": ["A learned potential took the relaxation's first steps, and DFT finished it. No distortion of lower symmetry was looked for, except any that an order of spins or orbitals brings, so the crystal may be unstable against one.", "The hull is built from a list of measured and predicted phases of these elements, in the same method. Most of those were relaxed by a learned potential and then loosely by DFT, which in a few left the potential's cell as it was.", "In our tests the cohesive energies of 22 transition metals missed by 0.4 eV per atom on average, and a compound carries its elements' errors in proportion.", "The formation energy is relative to fcc Pt, diamond Ge and black As (not its usual form)."], "caution": "Some of these results are doubtful; see the notes after them.", "structure": {"cell": {"a": 6.201, "b": 6.199, "c": 6.295, "beta": 115.29}, "sites": [["Pt", "4e", 0.2335, -0.0006, 0.216], ["Ge", "4e", 0.1629, 0.631, 0.3192], ["As", "4e", 0.3372, 0.1242, 0.6342]], "relaxed_in": "r²SCAN", "before_relaxation": {"source": "a guess, made by putting other elements into another crystal's structure, and relaxing or resizing it with learned potentials", "space_group": "P2_1/c", "cell": {"a": 6.219, "b": 6.202, "c": 6.284, "beta": 114.17}, "sites": [["Pt", "4e", 0.2361, 0.0001, 0.2208], ["Ge", "4e", 0.1606, 0.632, 0.3222], ["As", "4e", 0.3392, 0.1228, 0.6393]]}}, "values": {"formation_energy_eV_per_atom": -0.473, "energy_above_hull_meV_per_atom": 0, "cohesive_energy_eV_per_atom": 4.62, "band_gap_eV": 0.06, "gap_is_direct": false, "least_direct_gap_eV": 0.34, "density_g_per_cm3": 10.4, "volume_Å3_per_atom": 18.23, "magnetic_order": "none", "formation_energy_with_spin_orbit_eV_per_atom": -0.464, "band_gap_with_spin_orbit_eV": 0.0, "states_at_fermi_level_with_spin_orbit_per_eV_per_atom": 0.003, "dimensions_of_bonding": 3, "is_polar": false, "nearest_neighbours_Å": {"Pt–Ge": 2.46, "Ge–As": 2.47}, "neighbours": {"Pt": "3 Ge (1 at 2.46, 1 at 2.48 and 1 at 2.51 Å), 3 As (2 at 2.53 and 1 at 2.55 Å) and 1 Pt at 3.01 Å", "Ge": "3 Pt (1 at 2.46, 1 at 2.48 and 1 at 2.51 Å) and 2 As at 2.47 and 3.19 Å [1 more As at 3.35 Å]", "As": "2 Ge at 2.47 and 3.19 Å and 3 Pt (2 at 2.53 and 1 at 2.55 Å) [AsGePt₃ tetrahedron, angles 93 to 121°]"}, "shortest_distances_of_other_pairs_Å": {"Ge–Ge": 3.48}, "lowest_mixture_of_other_formulas": [{"formula": "PtAs2", "space_group": "Pa-3", "share_of_atoms": 0.5, "formation_energy_eV_per_atom": -0.592, "structure_is_from": "the Materials Project"}, {"formula": "Pt2Ge3", "space_group": "Pnma", "share_of_atoms": 0.417, "formation_energy_eV_per_atom": -0.408, "structure_is_from": "the Materials Project"}, {"formula": "Ge", "share_of_atoms": 0.083}], "energy_above_that_mixture_meV_per_atom": -6}, "notes_on_the_results": {"notes": ["The values with spin–orbit coupling rest on a further run, with no atom moved. All the others leave it out. The states at the Fermi level that it has with the coupling are averaged over about 0.1 eV, and the mesh of k-points doesn't resolve so few.", "With a gap as narrow as this crystal's, r²SCAN can put the wrong valley lowest, as it does in Ge.", "Through its 3 As, Pt shares an edge with 1 Pt, and corners with 4 Pt (Pt–As–Pt 121°). That count leaves out Ge.", "Another structure of this formula, one built by analogy with a form of PtSiSb, in space group Pbca, lies 3 meV per atom above the crystal, which counts as a tie, and has nearly the same volume.", "The relaxed crystal is itself among the listed phases, one built by analogy with a form of IrGeAs.", "No lower state came from starting with parallel spins.", "The band gap is indirect, from the zone-boundary point k = (0.5, 0, 0) to the zone-boundary point k = (0.5, 0.5, −0.5). The least direct gap lies at the zone-boundary point k = (0.5, 0.5, −0.5). Here k is in the reciprocal axes of the conventional cell.", "With spin–orbit coupling any gap is at most 0.02 eV.", "In r²SCAN, a gap as narrow as this crystal's is often half the real one, or less."]}, "run_times": {"relaxation_and_ground_state": ["The learned potential PET-MAD, first guess at the structure, which DFT may not use (12 atoms): 9 s on 4 vCPUs (AMD EPYC).", "r²SCAN single point, 3 runs (12 atoms): from 10 s (56 k-points) to 17 s (48 k-points, spin-polarised) on 4 vCPUs (AMD EPYC), summing to 41 s.", "r²SCAN single point, 3 runs (12 atoms): from 8 s (144 k-points, spin-polarised, light settings) to 15 s (384 k-points) on 16 vCPUs (AMD EPYC), summing to 33 s.", "r²SCAN relaxation (12 atoms, 180 k-points, 7 steps): 20 s on 16 vCPUs (AMD EPYC).", "r²SCAN single point with band energies, 3 runs (12 atoms, 5×5×5 k-mesh): from 8 s (bands at 91 k-points) to 18 s (bands at 201 k-points) on 16 vCPUs (AMD EPYC), summing to 36 s.", "r²SCAN single point with band energies, 3 runs (12 atoms, 5×5×5 k-mesh): from 14 s (bands at 17 k-points) to 16 s (bands at 10 k-points) on 4 vCPUs (AMD EPYC), summing to 45 s.", "r²SCAN+SOC single point with band energies (12 atoms, 56 k-points, bands at 14 k-points): 12 s on 16 vCPUs (AMD EPYC).", "r²SCAN+SOC single point with density of states (12 atoms, 96 k-points, 768-point k-mesh for the density of states): 5.6 min on 16 vCPUs (AMD EPYC).", "Together these used 2.0 vCPU-hours."]}}